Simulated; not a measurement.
{"formula": "Sc6SnP2S3", "space_group": "C2/m", "property": "orbital make-up of the electronic states", "method": {"name": "r²SCAN, with Löwdin's projections of the states", "program": "our DFT code", "known_error": "In our tests on 61 crystals, our DFT code and VASP agreed within 0.05 eV on a centre and 1 point on a share nine times in ten, but another choice of orbitals often changes a share by 10 to 60% of itself, and typically moves a centre by 0.1 eV, or by 0.3 for an early metal's d and 0.7 for a metal's p."}, "notes": ["Our DFT code projects the states on free atoms' orbitals, made orthogonal by Löwdin's method, and our own script averages over energy, so counts and shares are approximate.", "A shell's centre is the mean energy of the middle 80% of its filled states, over all its element's atoms, and its marks are the means around their 10% and 90% points. Its count includes its share of the bonds, so a formally empty shell has one too.", "Energies are from the Fermi level, and states are counted down to −17 eV. A shell may have gaps between its marks, so its centre is a mean and needn't be a level. Weight in a distant band can pull a mark far out, and the centre too.", "Densities of states are of both spins, and are converged to about 5%, except beside narrow peaks and in dips. Those at the Fermi level are averaged over about 0.1 eV, so beside a steep edge they take in its tail.", "The rest of the states lies in shells that aren't named, such as most elements' outer s, or in no orbital, as between the atoms. Most metals' empty p shells aren't projected on, so their neighbours' counts and shares take in part of that weight.", "The d shell of Sc is wide enough to take in part of the neighbours' states, so its weight in the filled states and at the Fermi level can be too high.", "These states are calculated without spin–orbit coupling, which would split Sn 5p."], "structure": {"cell": {"a": 16.593, "b": 3.753, "c": 7.676, "beta": 103.38}, "sites": [["Sc", "4i", 0.1716, 0, 0.5777], ["Sc", "4i", 0.1738, 0, 0.0974], ["Sc", "4i", 0.4976, 0, 0.729], ["Sn", "2a", 0, 0, 0], ["P", "4i", 0.3327, 0, 0.6646], ["S", "2c", 0, 0, 0.5], ["S", "4i", 0.3338, 0, 0.1688]], "relaxed_in": "r²SCAN", "starting_structure": "a calculated one from the Alexandria database"}, "values": {"filled_shells": {"Sc 3d": {"electrons_per_atom": 1.9, "centre_eV": -3.18, "lower_mark_eV": null, "upper_mark_eV": -0.5}, "Sn 5s": {"electrons_per_atom": 1.4, "centre_eV": -7.71, "lower_mark_eV": -8.4, "upper_mark_eV": -5.3}, "Sn 5p": {"electrons_per_atom": 3.2, "centre_eV": -2.06, "lower_mark_eV": -5.0, "upper_mark_eV": -0.9}, "P 3p": {"electrons_per_atom": 4.1, "centre_eV": -3.49, "lower_mark_eV": -5.1, "upper_mark_eV": -2.4}, "S 3p": {"electrons_per_atom": 4.8, "centre_eV": -5.16, "lower_mark_eV": -6.3, "upper_mark_eV": -3.8}}, "states_at_the_fermi_level_per_eV_per_atom": 0.34, "mean_states_per_eV_per_atom_in_ranges_from_the_fermi_level": {"−1.5 to 0 eV": 0.27, "−0.3 to 0 eV": 0.29, "0 to 0.3 eV": 0.41, "0 to 1.5 eV": 0.7}, "shares_at_the_fermi_level_percent": {"Sc 3d": 80, "Sn 5p": 6, "S 3p": 4, "P 3p": 3, "the rest": 6}, "states_at_the_fermi_level_per_eV_per_atom_of_its_element": {"Sc 3d": 0.55, "Sn 5s": 0.003, "Sn 5p": 0.25, "P 3p": 0.058, "S 3p": 0.059}}, "ground_state": {"method": "r²SCAN", "program": "our DFT code", "energy_above_hull_meV_per_atom": 69, "magnetic_order": "none"}, "notes_on_the_results": {"notes": ["Part of Sc 3d lies far down, among the s bands, which pull its lower mark down to −8.2 eV, so that isn't given as a value.", "Within 1.5 eV of the Fermi level the density of states, per eV and atom and averaged over about 0.1 eV, is highest (1.27) at the upper end of that range. Within 1.5 eV of the Fermi level it is lowest (0.18) at −0.65 eV."]}, "run_times": {"this_property": ["Our DFT code, r²SCAN single point with density of states (12 atoms, 500 k-points, 2,916-point k-mesh for the density of states): 72 s on 16 vCPUs (AMD EPYC)."]}}